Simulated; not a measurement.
{"formula": "Pd3AgB", "space_group": "Amm2", "property": "plasma frequency and Fermi velocity", "method": {"name": "r²SCAN", "program": "The DFT code and BoltzTraP2 26.3.1", "known_error": "In our tests on 28 metals, its plasma frequencies missed the measured ones by 13% in the median and were mostly too high, most of all in the magnets Fe and FeSn, at 1.7 and 2.6 times the measured."}, "notes": ["BoltzTraP2 interpolated the bands from 462 irreducible k-points. The sums over the Fermi surface are at 300 K, without spin–orbit coupling. The plasma frequency is Drude's, unscreened. All electrons are taken to have one mean free path λ, which isn't calculated. Correlations that make electrons heavier are left out."], "values": {"plasma_frequency_eV": 5.76, "rms_fermi_velocity_1e5_m_per_s": 7.64, "resistivity_times_mean_free_path_1e-16_ohm_m2": 11.8, "lowest_plasma_frequency_eV": 5.4, "highest_plasma_frequency_eV": 5.97, "resistivity_times_mean_free_path_along_best_axis_1e-16_ohm_m2": 10.6, "resistivity_times_mean_free_path_along_worst_axis_1e-16_ohm_m2": 13.2}, "structure": {"cell": {"a": 2.997, "b": 5.697, "c": 8.304}, "sites": [["Pd", "2a", 0, 0, 0], ["Pd", "4e", 0.5, 0.2502, 0.2321], ["Ag", "2a", 0, 0, 0.4716], ["B", "2a", 0, 0, 0.7602]], "relaxed_in": "r²SCAN", "starting_structure": "a calculated one from the Alexandria database"}, "ground_state": {"method": "r²SCAN", "program": "dft", "energy_above_hull_meV_per_atom": 53, "magnetic_order": "none"}, "notes_on_the_results": {"notes": ["The plasma frequency is 5.97 eV along c, 5.90 along a and 5.40 along b, with a root mean square of 5.76. On their own k-mesh, these sums have 0.31 states per eV and atom at the Fermi level.", "The resistivity times λ is 10.6 × 10⁻¹⁶ Ω m² along a, 11.9 along c and 13.2 along b, with a harmonic mean of 11.8."]}, "run_times": {"this_property": ["r²SCAN single point with band energies, 3 runs (5 atoms, 672 k-points): from 15 s (bands at 176 k-points) to 47 s (bands at 462 k-points) on 4 vCPUs, summing to 1.7 min.", "BoltzTraP2, band interpolation and Boltzmann transport, 2 runs (5 atoms, 4 bands): 8 s (176 irreducible k-points) and 11 s (462 irreducible k-points) on 4 vCPUs (AMD EPYC).", "Together these used 7.9 vCPU-minutes."]}}